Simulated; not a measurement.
{"formula": "C14H18MgO6", "space_group": "P2_1/c", "property": "electric field gradients and quadrupole couplings", "method": {"name": "r²SCAN+rVV10", "program": "dft", "known_error": "In our tests on 74 crystals, 83 quadrupole couplings of various elements lay typically 10% from the measured ones, and within 25% four times in five, though small ones can be far off."}, "notes": ["The gradients are for atoms at rest. Vzz is the tensor's principal value of largest size. A coupling is the size of eQVzz/h, for the isotope's tabulated quadrupole moment Q (Stone, IAEA, INDC(NDS)-0833, 2021). A site's number counts its element's sites in the structure's order.", "Our tests had no ²H. Where water or a CH₃, NH₃ or NH₄ group turns, a measured coupling is an average, and can be far smaller.", "The remaining notes are on the crystal's structure and ground state.", "The gap in r²SCAN+rVV10 is typically 20 to 30% too narrow, by our tests."], "caution": "The crystal's structure or ground state is in some doubt; see the notes after the results.", "structure": {"cell": {"a": 7.63, "b": 12.396, "c": 7.253, "beta": 101.64}, "sites": [["Mg", "2a", 0, 0, 0], ["H", "4e", 0.1284, 0.3018, 1.1271], ["H", "4e", 0.3002, 0.12, 0.5553], ["H", "4e", 0.2502, 0.2535, 0.469], ["H", "4e", 0.3098, 0.5938, 0.8124], ["H", "4e", 0.4147, 0.657, 0.6473], ["H", "4e", 0.4518, -0.02, 0.6639], ["H", "4e", 0.4701, 0.6613, 0.1657], ["H", "4e", 0.4173, 0.7209, 0.866], ["H", "4e", 0.4605, 0.0842, 0.1238], ["C", "4e", 0.0659, 0.1315, 0.3457], ["C", "4e", 0.1191, 0.6677, 0.2005], ["C", "4e", 0.1579, 0.7213, 0.6709], ["C", "4e", 0.1936, 0.1785, 0.511], ["C", "4e", 0.2532, 0.5903, 0.2855], ["C", "4e", 0.337, 0.6722, 0.7561], ["C", "4e", 0.4396, 0.5926, 0.2459], ["O", "4e", 0.0393, 0.6572, 0.5922], ["O", "4e", 0.1248, 0.0582, 0.2572], ["O", "4e", 0.2199, 0.5112, 0.3801]], "relaxed_in": "r²SCAN+rVV10", "starting_structure": "a measured one from the Crystallography Open Database"}, "values": {"sites": {"Mg": {"Vzz_1e21_V_per_m2": -1.34, "asymmetry": 0.47, "Vzz_axis": "at 39° to its shortest bond (to O)", "isotope": "25Mg", "quadrupole_coupling_size_MHz": 6.44, "highest_NQR_line_MHz": 1.86}, "H1": {"Vzz_1e21_V_per_m2": 2.84, "asymmetry": 0.05, "isotope": "2H", "quadrupole_coupling_size_MHz": 0.196, "highest_NQR_line_MHz": 0.149}, "H2": {"Vzz_1e21_V_per_m2": 2.87, "asymmetry": 0.03, "isotope": "2H", "quadrupole_coupling_size_MHz": 0.198, "highest_NQR_line_MHz": 0.15}, "H3": {"Vzz_1e21_V_per_m2": 2.79, "asymmetry": 0.03, "isotope": "2H", "quadrupole_coupling_size_MHz": 0.193, "highest_NQR_line_MHz": 0.146}, "H4": {"Vzz_1e21_V_per_m2": 2.71, "asymmetry": 0.04, "isotope": "2H", "quadrupole_coupling_size_MHz": 0.187, "highest_NQR_line_MHz": 0.142}, "H5": {"Vzz_1e21_V_per_m2": 2.8, "asymmetry": 0.02, "isotope": "2H", "quadrupole_coupling_size_MHz": 0.193, "highest_NQR_line_MHz": 0.146}, "H6": {"Vzz_1e21_V_per_m2": 2.83, "asymmetry": 0.03, "isotope": "2H", "quadrupole_coupling_size_MHz": 0.195, "highest_NQR_line_MHz": 0.148}, "H7": {"Vzz_1e21_V_per_m2": 2.93, "asymmetry": 0.03, "isotope": "2H", "quadrupole_coupling_size_MHz": 0.202, "highest_NQR_line_MHz": 0.153}, "H8": {"Vzz_1e21_V_per_m2": 2.89, "asymmetry": 0.03, "isotope": "2H", "quadrupole_coupling_size_MHz": 0.2, "highest_NQR_line_MHz": 0.151}, "H9": {"Vzz_1e21_V_per_m2": 2.7, "asymmetry": 0.03, "isotope": "2H", "quadrupole_coupling_size_MHz": 0.187, "highest_NQR_line_MHz": 0.141}, "C1": {"Vzz_1e21_V_per_m2": 4.92, "asymmetry": 0.34}, "C2": {"Vzz_1e21_V_per_m2": -0.41, "asymmetry": 0.66}, "C3": {"Vzz_1e21_V_per_m2": 4.38, "asymmetry": 0.38}, "C4": {"Vzz_1e21_V_per_m2": 0.86, "asymmetry": 0.68}, "C5": {"Vzz_1e21_V_per_m2": 4.64, "asymmetry": 0.35}, "C6": {"Vzz_1e21_V_per_m2": -0.77, "asymmetry": 0.69}, "C7": {"Vzz_1e21_V_per_m2": 0.75, "asymmetry": 0.69}, "O1": {"Vzz_1e21_V_per_m2": -15.6, "asymmetry": 0.34, "isotope": "17O", "quadrupole_coupling_size_MHz": 9.67, "highest_NQR_line_MHz": 2.84}, "O2": {"Vzz_1e21_V_per_m2": -15.8, "asymmetry": 0.18, "isotope": "17O", "quadrupole_coupling_size_MHz": 9.77, "highest_NQR_line_MHz": 2.91}, "O3": {"Vzz_1e21_V_per_m2": -15.4, "asymmetry": 0.26, "isotope": "17O", "quadrupole_coupling_size_MHz": 9.52, "highest_NQR_line_MHz": 2.82}}}, "ground_state": {"method": "r²SCAN+rVV10", "program": "dft", "energy_above_hull_meV_per_atom": 167, "magnetic_order": "none"}, "notes_on_the_results": {"notes": ["The remaining notes are on the crystal's structure and ground state.", "The crystal's relaxation moved far from the starting structure.", "Its volume ends 14% smaller and its cell's c ends 13% shorter than in the measured structure from which it began. The calculation leaves out thermal and zero-point expansion."]}, "run_times": {"this_property": ["r²SCAN+rVV10 single point with electric field gradients (78 atoms, 60 k-points): 24 s on 16 vCPUs (AMD EPYC)."]}}